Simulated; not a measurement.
{"material": "amorphous Ta₀.₇La₀.₃O₂.₂ on Si", "family": "amorphous insulators on silicon, germanium and other cubic channels", "design": {"channel": "Si", "host": "Ta", "guest": "La", "share": 0.3, "nitrogen": 0}, "what": "one periodic stack of amorphous Ta₀.₇La₀.₃O₂.₂ and Si(001), with two interfaces", "formula": "La10Ta24O91Si88", "method": "A stack is periodic, with two abrupt interfaces on Si(001), and has no native oxide, interlayer, hydrogen or fixed charge. The insulator has just enough extra anions to take the electrons of the faces' cut bonds. The insulator was melted and quenched between the faces by the learned potential PET-MAD, with every mass set to 25 u, under restraints that keep the channel whole, its back bonds free of anions, the anions apart and the film unpolarised. Then r²SCAN relaxed it for up to about eight steps at one k-point, with the channel's inner planes held, and lined up the two sides by the potentials at their atoms. The insulator's edges are medians over 6 cells of the glass alone, which PET-MAD quenched and r²SCAN relaxed. They are from PBE0 with 1/ε∞ of exact exchange, in one snapshot of PET-MAD's zero-point and 300 K vibrations. The channel's edges are HSE06's at r²SCAN's lattice, with the valence edge raised as spin–orbit coupling raises r²SCAN's. The code is our DFT code, but for the channel's lattice and spin–orbit shift and the glass's ε∞, which are VASP's.", "check_against_measurements": {"summary": "This method failed its check, against internal photoemission from one group on 12 channels and photoemission from seven groups on silicon. Between channels, a change in the insulator's conduction edge over the channel's valence edge was 0.68 eV off (root mean square), where 0.5 was allowed and predicting no change gives 0.70. A change of insulator was 0.69 eV off for electrons, against 0.64, and 0.87 for holes, against 0.92. Without silica, both were about twice as far off as predicting no change. Against internal photoemission, the conduction edges of insulators other than silica lay 0.5 eV too low on silicon, on average, and 0.5 eV too high on germanium. Barriers for holes were 0.7 eV too high on average, and Al₂O₃'s and HfO₂'s on silicon 0.9 to 2.3 eV too high. Nine of the alloy channels weren't compared, SiGe among them. The channel's gap, which the barrier for electrons subtracts, is unchecked, as are the density, the permittivity and the bonds.", "properties": {}}, "caveats": ["The potential feels no long-range field, and it sets where the ions near the interface end up, and so the interface's dipole. Melting eight pairs again in r²SCAN moved their mean barriers by up to 0.7 eV, and the standard errors leave that out.", "A stack has a gap if r²SCAN gives it over 0.3 eV at its one k-point. The others are averaged in, and the mean is unsound if they are the majority.", "By our own rule, a cell is partly crystallised if its cations' strongest Bragg peak is over half a perfect crystal's. Glassy ones have 0.15 to 0.4 of it, and some lie between.", "The hybrid's gaps of these glasses can miss those of real films by about 2 eV either way. Silica's is 9.9 eV against a measured 8.9 (Afanas'ev and Stesmans, 2000)."], "against_photoemission": "This very pair wasn't compared. In the check's Ta₂O₅ on Si, the barrier for holes is 0.53 eV above one group's measured value. This design may miss by another amount.", "this_stack": {"electron_barrier_ev": 1.002, "hole_barrier_ev": 3.601, "r2scan_gap_at_one_k_point_ev": 1.222}, "mean_of_all_stacks": {"electron_barrier_ev": 1.261, "hole_barrier_ev": 3.346, "percent_with_a_gap": 100.0}, "partly_crystallised": false, "strongest_bragg_peak_of_the_cations": 0.25, "mean_atom_of_the_channel_faces": {"bonds_to_insulator_anions": 2.062, "bonds_to_insulator_cations": 0.0, "bonds_along_the_face": 0.0, "share_with_under_four_bonds": 0.0}, "largest_force_left_ev_angstrom": 0.114, "quench_ps": 13.8, "structure_from_learned_potential": {"lattice_angstrom": [[10.88, 0.0, 0.0], [0.0, 10.88, 0.0], [0.0, 0.0, 31.364]], "sites_fractional": [["Si", 0.9735, 0.9746, 0.4311], ["Si", 0.2616, 0.2749, 0.4375], ["Si", 0.0028, 0.528, 0.4297], ["Si", 0.2194, 0.7229, 0.4367], ["Si", 0.5219, 0.024, 0.4377], ["Si", 0.7169, 0.2429, 0.4342], ["Si", 0.4754, 0.4702, 0.4304], ["Si", 0.773, 0.7685, 0.4281], ["Si", 0.1191, 0.3769, 0.3927], ["Si", 0.3706, 0.1253, 0.3947], ["Si", 0.1244, 0.8713, 0.3911], ["Si", 0.368, 0.6235, 0.3926], ["Si", 0.6159, 0.3709, 0.3857], ["Si", 0.8692, 0.1309, 0.3935], ["Si", 0.6206, 0.8796, 0.3919], ["Si", 0.8747, 0.6317, 0.3831], ["Si", 0.9982, 0.2494, 0.3487], ["Si", 0.25, 0.0002, 0.349], ["Si", 0.0044, 0.7546, 0.344], ["Si", 0.2473, 0.4983, 0.3476], ["Si", 0.4919, 0.2423, 0.3459], ["Si", 0.7489, 0.0019, 0.3479], ["Si", 0.4972, 0.749, 0.349], ["Si", 0.7469, 0.4982, 0.3455], ["Si", 0.125, 0.125, 0.3035], ["Si", 0.375, 0.375, 0.3035], ["Si", 0.125, 0.625, 0.3035], ["Si", 0.375, 0.875, 0.3035], ["Si", 0.625, 0.125, 0.3035], ["Si", 0.875, 0.375, 0.3035], ["Si", 0.625, 0.625, 0.3035], ["Si", 0.875, 0.875, 0.3035], ["Si", 0.0, 0.0, 0.2602], ["Si", 0.25, 0.25, 0.2602], ["Si", 0.0, 0.5, 0.2602], ["Si", 0.25, 0.75, 0.2602], ["Si", 0.5, 0.0, 0.2602], ["Si", 0.75, 0.25, 0.2602], ["Si", 0.5, 0.5, 0.2602], ["Si", 0.75, 0.75, 0.2602], ["Si", 0.125, 0.375, 0.2168], ["Si", 0.375, 0.125, 0.2168], ["Si", 0.125, 0.875, 0.2168], ["Si", 0.375, 0.625, 0.2168], ["Si", 0.625, 0.375, 0.2168], ["Si", 0.875, 0.125, 0.2168], ["Si", 0.625, 0.875, 0.2168], ["Si", 0.875, 0.625, 0.2168], ["Si", 0.0, 0.25, 0.1734], ["Si", 0.25, 0.0, 0.1734], ["Si", 0.0, 0.75, 0.1734], ["Si", 0.25, 0.5, 0.1734], ["Si", 0.5, 0.25, 0.1734], ["Si", 0.75, 0.0, 0.1734], ["Si", 0.5, 0.75, 0.1734], ["Si", 0.75, 0.5, 0.1734], ["Si", 0.125, 0.125, 0.1301], ["Si", 0.375, 0.375, 0.1301], ["Si", 0.125, 0.625, 0.1301], ["Si", 0.375, 0.875, 0.1301], ["Si", 0.625, 0.125, 0.1301], ["Si", 0.875, 0.375, 0.1301], ["Si", 0.625, 0.625, 0.1301], ["Si", 0.875, 0.875, 0.1301], ["Si", 0.9977, 0.9969, 0.0837], ["Si", 0.2547, 0.2488, 0.0866], ["Si", 0.0012, 0.4981, 0.0869], ["Si", 0.2525, 0.7478, 0.0844], ["Si", 0.5052, 0.9956, 0.0859], ["Si", 0.754, 0.2494, 0.0842], ["Si", 0.4998, 0.4983, 0.0841], ["Si", 0.7484, 0.7561, 0.088], ["Si", 0.1324, 0.3764, 0.0439], ["Si", 0.3809, 0.1238, 0.0428], ["Si", 0.1224, 0.8679, 0.0399], ["Si", 0.3776, 0.6242, 0.0381], ["Si", 0.6313, 0.3759, 0.0397], ["Si", 0.875, 0.1228, 0.0371], ["Si", 0.6446, 0.8884, 0.0424], ["Si", 0.8802, 0.6352, 0.047], ["Si", 0.0357, 0.2296, 0.0008], ["Si", 0.2398, 0.0098, 0.0012], ["Si", 0.0149, 0.7238, 0.9948], ["Si", 0.2262, 0.5153, 0.9952], ["Si", 0.5224, 0.2295, 0.9979], ["Si", 0.7475, 0.0653, 0.9768], ["Si", 0.5316, 0.7459, 0.0032], ["Si", 0.7422, 0.5349, 0.0034], ["Ta", 0.7371, 0.5137, 0.4856], ["O", 0.3161, 0.5504, 0.8335], ["O", 0.9859, 0.3017, 0.7714], ["O", 0.3381, 0.8559, 0.6079], ["Ta", 0.6178, 0.6191, 0.5902], ["O", 0.1498, 0.2528, 0.7163], ["O", 0.1379, 0.6106, 0.8948], ["O", 0.9514, 0.5582, 0.7376], ["O", 0.809, 0.4157, 0.8314], ["O", 0.3085, 0.7885, 0.8808], ["O", 0.4339, 0.544, 0.8997], ["La", 0.6547, 0.2714, 0.5567], ["O", 0.3452, 0.3152, 0.8775], ["O", 0.0709, 0.0049, 0.7104], ["Ta", 0.8453, 0.0329, 0.8944], ["O", 0.6935, 0.2565, 0.7688], ["La", 0.0708, 0.7901, 0.7389], ["O", 0.1942, 0.2319, 0.4827], ["Ta", 0.7963, 0.545, 0.7036], ["O", 0.286, 0.9648, 0.9533], ["O", 0.273, 0.7714, 0.4804], ["O", 0.6438, 0.4806, 0.685], ["O", 0.3249, 0.0662, 0.7541], ["La", 0.4015, 0.1659, 0.82], ["O", 0.2543, 0.3874, 0.7724], ["Ta", 0.5108, 0.3821, 0.9019], ["O", 0.0731, 0.3944, 0.6098], ["O", 0.5675, 0.4501, 0.6027], ["O", 0.4268, 0.7043, 0.789], ["O", 0.9871, 0.7638, 0.6713], ["Ta", 0.2326, 0.4758, 0.8874], ["O", 0.7628, 0.7093, 0.6009], ["La", 0.8349, 0.1472, 0.7204], ["O", 0.2378, 0.0136, 0.5358], ["O", 0.9269, 0.1939, 0.8663], ["Ta", 0.9375, 0.7233, 0.6188], ["O", 0.4786, 0.97, 0.4821], ["O", 0.1957, 0.6005, 0.7497], ["O", 0.0746, 0.6368, 0.5978], ["Ta", 0.0101, 0.1812, 0.8142], ["O", 0.8711, 0.8719, 0.445], ["O", 0.8836, 0.5447, 0.6469], ["O", 0.4052, 0.532, 0.7089], ["Ta", 0.8872, 0.0392, 0.6064], ["O", 0.5704, 0.3075, 0.8487], ["O", 0.6391, 0.1132, 0.6851], ["Ta", 0.8926, 0.5696, 0.8077], ["O", 0.7968, 0.9525, 0.6522], ["O", 0.9577, 0.7619, 0.9488], ["O", 0.7413, 0.5295, 0.766], ["Ta", 0.0986, 0.4311, 0.7472], ["O", 0.8901, 0.6125, 0.8677], ["La", 0.7069, 0.8876, 0.8122], ["O", 0.6057, 0.1115, 0.9828], ["O", 0.7207, 0.5165, 0.5429], ["Ta", 0.1764, 0.531, 0.6357], ["O", 0.5316, 0.9294, 0.6493], ["Ta", 0.212, 0.0981, 0.709], ["O", 0.8123, 0.3405, 0.5951], ["Ta", 0.1168, 0.1089, 0.5186], ["O", 0.8291, 0.5243, 0.9615], ["O", 0.5656, 0.5072, 0.4702], ["O", 0.2284, 0.8519, 0.7879], ["O", 0.2542, 0.6745, 0.658], ["Ta", 0.4975, 0.1149, 0.6514], ["O", 0.4879, 0.8114, 0.9582], ["Ta", 0.4586, 0.6655, 0.8514], ["O", 0.9082, 0.4928, 0.4687], ["O", 0.928, 0.1746, 0.6461], ["O", 0.8017, 0.1592, 0.9379], ["O", 0.3972, 0.045, 0.8825], ["Ta", 0.3524, 0.5363, 0.768], ["O", 0.6643, 0.4396, 0.9115], ["Ta", 0.6708, 0.8783, 0.6902], ["O", 0.3213, 0.0932, 0.6613], ["O", 0.909, 0.7422, 0.7952], ["O", 0.1098, 0.6218, 0.4462], ["O", 0.1724, 0.146, 0.8283], ["O", 0.7374, 0.6825, 0.4693], ["O", 0.1415, 0.1211, 0.9872], ["O", 0.1222, 0.6204, 0.9864], ["O", 0.9349, 0.053, 0.7882], ["La", 0.3878, 0.8539, 0.5324], ["O", 0.8383, 0.8591, 0.873], ["La", 0.7548, 0.7112, 0.9209], ["O", 0.3729, 0.3722, 0.4494], ["O", 0.3286, 0.4641, 0.624], ["La", 0.8827, 0.3886, 0.9061], ["O", 0.6231, 0.1335, 0.449], ["O", 0.7349, 0.325, 0.4788], ["O", 0.5332, 0.6935, 0.5491], ["Ta", 0.4041, 0.895, 0.9112], ["O", 0.7423, 0.7159, 0.694], ["O", 0.0496, 0.5062, 0.8058], ["O", 0.6358, 0.6399, 0.9862], ["O", 0.2922, 0.8736, 0.7048], ["O", 0.4968, 0.4344, 0.7797], ["La", 0.1698, 0.1692, 0.9087], ["Ta", 0.3794, 0.8792, 0.7623], ["O", 0.478, 0.2917, 0.9525], ["O", 0.0234, 0.9995, 0.8964], ["Ta", 0.4823, 0.4555, 0.6607], ["Ta", 0.9243, 0.3576, 0.6368], ["O", 0.6065, 0.5995, 0.8393], ["O", 0.4925, 0.9599, 0.7981], ["O", 0.7637, 0.0859, 0.5724], ["O", 0.0299, 0.0242, 0.4768], ["O", 0.5419, 0.8117, 0.8756], ["O", 0.5141, 0.8233, 0.7181], ["O", 0.0185, 0.2824, 0.953], ["O", 0.5217, 0.1559, 0.5959], ["O", 0.7273, 0.0568, 0.8522], ["O", 0.7597, 0.9447, 0.9446], ["O", 0.7369, 0.9449, 0.7392], ["Ta", 0.6577, 0.3898, 0.8], ["Ta", 0.3854, 0.7944, 0.658], ["O", 0.0128, 0.1217, 0.5654], ["O", 0.1075, 0.3637, 0.8776], ["O", 0.2556, 0.449, 0.9492], ["O", 0.9532, 0.8798, 0.5906], ["O", 0.5102, 0.6634, 0.6386], ["La", 0.0506, 0.7886, 0.8745], ["O", 0.1154, 0.4681, 0.6869], ["O", 0.4695, 0.2904, 0.67], ["O", 0.8571, 0.3631, 0.6951]]}, "structure_after_r2scan": {"lattice_angstrom": [[10.88, 0.0, 0.0], [0.0, 10.88, 0.0], [0.0, 0.0, 31.364]], "sites_fractional": [["Si", 0.972, 0.9747, 0.4318], ["Si", 0.2608, 0.2781, 0.4375], ["Si", 0.0015, 0.5293, 0.4301], ["Si", 0.2172, 0.7213, 0.4361], ["Si", 0.5217, 0.0249, 0.4376], ["Si", 0.7148, 0.2429, 0.4347], ["Si", 0.474, 0.4704, 0.4299], ["Si", 0.7731, 0.7702, 0.4288], ["Si", 0.1173, 0.3781, 0.3931], ["Si", 0.3691, 0.1262, 0.3957], ["Si", 0.123, 0.8721, 0.3918], ["Si", 0.3673, 0.6243, 0.3927], ["Si", 0.6151, 0.3708, 0.3859], ["Si", 0.8689, 0.1318, 0.3944], ["Si", 0.6203, 0.88, 0.3925], ["Si", 0.8738, 0.6333, 0.3836], ["Si", 0.9981, 0.2492, 0.3487], ["Si", 0.2497, 0.0002, 0.3491], ["Si", 0.0043, 0.7548, 0.3441], ["Si", 0.2471, 0.4981, 0.3476], ["Si", 0.4911, 0.2414, 0.3459], ["Si", 0.749, 0.0016, 0.3481], ["Si", 0.4976, 0.7493, 0.3489], ["Si", 0.7469, 0.4986, 0.3458], ["Si", 0.125, 0.125, 0.3035], ["Si", 0.375, 0.375, 0.3035], ["Si", 0.125, 0.625, 0.3035], ["Si", 0.375, 0.875, 0.3035], ["Si", 0.625, 0.125, 0.3035], ["Si", 0.875, 0.375, 0.3035], ["Si", 0.625, 0.625, 0.3035], ["Si", 0.875, 0.875, 0.3035], ["Si", 0.0, 0.0, 0.2602], ["Si", 0.25, 0.25, 0.2602], ["Si", 0.0, 0.5, 0.2602], ["Si", 0.25, 0.75, 0.2602], ["Si", 0.5, 0.0, 0.2602], ["Si", 0.75, 0.25, 0.2602], ["Si", 0.5, 0.5, 0.2602], ["Si", 0.75, 0.75, 0.2602], ["Si", 0.125, 0.375, 0.2168], ["Si", 0.375, 0.125, 0.2168], ["Si", 0.125, 0.875, 0.2168], ["Si", 0.375, 0.625, 0.2168], ["Si", 0.625, 0.375, 0.2168], ["Si", 0.875, 0.125, 0.2168], ["Si", 0.625, 0.875, 0.2168], ["Si", 0.875, 0.625, 0.2168], ["Si", 0.0, 0.25, 0.1734], ["Si", 0.25, 0.0, 0.1734], ["Si", 0.0, 0.75, 0.1734], ["Si", 0.25, 0.5, 0.1734], ["Si", 0.5, 0.25, 0.1734], ["Si", 0.75, 0.0, 0.1734], ["Si", 0.5, 0.75, 0.1734], ["Si", 0.75, 0.5, 0.1734], ["Si", 0.125, 0.125, 0.1301], ["Si", 0.375, 0.375, 0.1301], ["Si", 0.125, 0.625, 0.1301], ["Si", 0.375, 0.875, 0.1301], ["Si", 0.625, 0.125, 0.1301], ["Si", 0.875, 0.375, 0.1301], ["Si", 0.625, 0.625, 0.1301], ["Si", 0.875, 0.875, 0.1301], ["Si", 0.9986, 0.9966, 0.085], ["Si", 0.2545, 0.2483, 0.0874], ["Si", 0.0015, 0.4982, 0.0875], ["Si", 0.2525, 0.7464, 0.0853], ["Si", 0.506, 0.9954, 0.0867], ["Si", 0.754, 0.2492, 0.085], ["Si", 0.5001, 0.4977, 0.0846], ["Si", 0.7486, 0.7562, 0.0884], ["Si", 0.1329, 0.3764, 0.045], ["Si", 0.3808, 0.1226, 0.0443], ["Si", 0.122, 0.8662, 0.0415], ["Si", 0.3768, 0.6231, 0.0391], ["Si", 0.6303, 0.3744, 0.0402], ["Si", 0.8781, 0.1239, 0.0397], ["Si", 0.645, 0.8902, 0.0423], ["Si", 0.8795, 0.6339, 0.0479], ["Si", 0.0362, 0.2301, 0.003], ["Si", 0.2392, 0.0086, 0.0039], ["Si", 0.0164, 0.7222, 0.9969], ["Si", 0.2266, 0.5136, 0.9969], ["Si", 0.5216, 0.226, 0.9998], ["Si", 0.7458, 0.0506, 0.9846], ["Si", 0.5299, 0.7451, 0.0058], ["Si", 0.7404, 0.5344, 0.0048], ["Ta", 0.7354, 0.515, 0.4857], ["O", 0.3191, 0.5477, 0.836], ["O", 0.9885, 0.2989, 0.7738], ["O", 0.3325, 0.8474, 0.6081], ["Ta", 0.6191, 0.617, 0.5901], ["O", 0.1567, 0.249, 0.7196], ["O", 0.1317, 0.603, 0.896], ["O", 0.9526, 0.5609, 0.7399], ["O", 0.8107, 0.4148, 0.8337], ["O", 0.3065, 0.7818, 0.8847], ["O", 0.4381, 0.5382, 0.9027], ["La", 0.6549, 0.2712, 0.5568], ["O", 0.344, 0.3089, 0.8798], ["O", 0.0721, 0.0037, 0.7152], ["Ta", 0.8477, 0.0342, 0.9004], ["O", 0.6984, 0.2561, 0.7713], ["La", 0.0738, 0.7848, 0.7407], ["O", 0.1942, 0.236, 0.4834], ["Ta", 0.7965, 0.5523, 0.7057], ["O", 0.2857, 0.9634, 0.9556], ["O", 0.2723, 0.7681, 0.4802], ["O", 0.6453, 0.4856, 0.6867], ["O", 0.3288, 0.0643, 0.7554], ["La", 0.3991, 0.1654, 0.8222], ["O", 0.256, 0.3863, 0.7755], ["Ta", 0.5096, 0.3743, 0.9048], ["O", 0.0709, 0.3924, 0.6129], ["O", 0.5658, 0.4486, 0.6043], ["O", 0.4318, 0.6994, 0.7912], ["O", 0.9889, 0.7668, 0.6723], ["Ta", 0.2321, 0.4725, 0.8886], ["O", 0.7637, 0.7051, 0.6026], ["La", 0.8394, 0.1489, 0.7237], ["O", 0.2407, 0.0178, 0.5352], ["O", 0.9279, 0.1941, 0.8706], ["Ta", 0.939, 0.725, 0.6201], ["O", 0.4805, 0.9687, 0.4823], ["O", 0.1976, 0.5967, 0.7526], ["O", 0.0751, 0.6354, 0.6005], ["Ta", 0.0092, 0.1817, 0.8184], ["O", 0.8708, 0.8724, 0.4471], ["O", 0.8862, 0.5452, 0.6499], ["O", 0.4075, 0.5289, 0.7108], ["Ta", 0.8922, 0.0421, 0.6058], ["O", 0.5676, 0.3052, 0.8496], ["O", 0.6312, 0.0892, 0.6912], ["Ta", 0.8918, 0.5711, 0.8094], ["O", 0.7963, 0.9514, 0.6513], ["O", 0.9613, 0.7619, 0.9506], ["O", 0.7427, 0.5319, 0.7687], ["Ta", 0.1013, 0.4296, 0.7505], ["O", 0.8854, 0.6141, 0.8692], ["La", 0.7189, 0.9054, 0.8141], ["O", 0.6066, 0.1102, 0.9847], ["O", 0.7161, 0.5149, 0.5437], ["Ta", 0.175, 0.5264, 0.6384], ["O", 0.5263, 0.9252, 0.6499], ["Ta", 0.2147, 0.094, 0.7107], ["O", 0.8063, 0.3419, 0.5987], ["Ta", 0.1183, 0.1114, 0.5182], ["O", 0.824, 0.5292, 0.9617], ["O", 0.5651, 0.5083, 0.4697], ["O", 0.2358, 0.8462, 0.7881], ["O", 0.2521, 0.6707, 0.6616], ["Ta", 0.495, 0.1107, 0.6532], ["O", 0.4878, 0.8093, 0.9601], ["Ta", 0.4631, 0.6587, 0.8537], ["O", 0.9065, 0.4933, 0.4693], ["O", 0.927, 0.1731, 0.648], ["O", 0.8097, 0.1479, 0.9459], ["O", 0.3929, 0.0409, 0.884], ["Ta", 0.3571, 0.535, 0.7698], ["O", 0.6675, 0.4073, 0.9169], ["Ta", 0.6728, 0.8896, 0.6913], ["O", 0.3207, 0.0961, 0.6615], ["O", 0.9207, 0.7447, 0.7987], ["O", 0.1081, 0.6213, 0.448], ["O", 0.1702, 0.1386, 0.8308], ["O", 0.737, 0.6837, 0.4702], ["O", 0.1414, 0.1202, 0.9901], ["O", 0.1211, 0.6171, 0.9879], ["O", 0.9262, 0.0554, 0.7934], ["La", 0.3847, 0.8529, 0.5307], ["O", 0.8403, 0.8626, 0.8759], ["La", 0.7537, 0.7192, 0.9242], ["O", 0.3717, 0.3748, 0.4507], ["O", 0.3272, 0.4575, 0.6281], ["La", 0.8884, 0.3933, 0.9084], ["O", 0.6218, 0.1341, 0.4508], ["O", 0.7333, 0.3247, 0.4798], ["O", 0.533, 0.6968, 0.5509], ["Ta", 0.4024, 0.8916, 0.9134], ["O", 0.7463, 0.7199, 0.697], ["O", 0.0477, 0.5034, 0.8082], ["O", 0.6333, 0.6387, 0.9886], ["O", 0.2987, 0.8757, 0.7051], ["O", 0.4976, 0.4307, 0.781], ["La", 0.1727, 0.1659, 0.912], ["Ta", 0.3873, 0.8787, 0.7634], ["O", 0.4675, 0.284, 0.9549], ["O", 0.0255, 0.9996, 0.901], ["Ta", 0.4855, 0.453, 0.6622], ["Ta", 0.9208, 0.3582, 0.6395], ["O", 0.6063, 0.5823, 0.8424], ["O", 0.4959, 0.9606, 0.8004], ["O", 0.7659, 0.0876, 0.573], ["O", 0.0296, 0.025, 0.4775], ["O", 0.5423, 0.8043, 0.8779], ["O", 0.5217, 0.8262, 0.7216], ["O", 0.0223, 0.2837, 0.955], ["O", 0.5262, 0.1531, 0.5985], ["O", 0.7268, 0.0627, 0.8588], ["O", 0.7607, 0.9367, 0.9488], ["O", 0.7506, 0.9449, 0.7406], ["Ta", 0.6586, 0.3887, 0.803], ["Ta", 0.3842, 0.7895, 0.6576], ["O", 0.0163, 0.1232, 0.5666], ["O", 0.1092, 0.3584, 0.8776], ["O", 0.2548, 0.4483, 0.9503], ["O", 0.9569, 0.8805, 0.5919], ["O", 0.5082, 0.6585, 0.6396], ["La", 0.0512, 0.7875, 0.8774], ["O", 0.1151, 0.4649, 0.6899], ["O", 0.4825, 0.2864, 0.6729], ["O", 0.856, 0.3629, 0.6975]]}, "definitions": "The barrier for holes is the channel's valence edge less the insulator's, and that for electrons is the insulator's conduction edge less the channel's. By our own rule, the glass's valence edge passes over one filled level for every 20 anions, which in oxides usually puts it 0.2 to 0.7 eV under the highest, and with nitrogen can put it further. Its conduction edge passes over up to as many empty levels that are spread over fewer than ten atoms.", "run_times": ["r²SCAN and HSE06 on the channel's crystal in our DFT code (8 atoms): 26 s on 16 vCPUs (Intel Xeon).", "melt, quench and vibrations of the glass with PET-MAD, 6 runs (96 atoms): 793 to 2,011 s each on 4 vCPUs (AMD EPYC, Intel Xeon).", "r²SCAN relaxation of the glass in our DFT code, 6 runs (96 atoms): 142 to 574 s each on 16 vCPUs (AMD EPYC, Intel Xeon).", "levels of the glass in our DFT code, once with HSE06 and twice with dielectric-dependent PBE0, 6 runs (96 atoms): 222 to 411 s each on 16 vCPUs (AMD EPYC, Intel Xeon).", "melt and quench of the insulator on the channel with PET-MAD, 10 runs (213 atoms): 1,100 to 1,289 s each on 16 vCPUs (AMD EPYC).", "r²SCAN relaxation of the stack in our DFT code, 10 runs (213 atoms): 117 to 407 s each on 16 vCPUs (AMD EPYC, Intel Xeon)."]}